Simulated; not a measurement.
{"formula": "La2O3", "space_group": "P-3m1", "property": "pair of antisites", "of": {"defect": "La and O on each other's sites", "charge": 0}, "method": {"name": "r²SCAN supercell, relaxed in a fixed cell", "program": "dft", "known_error": "It wasn't checked against measurement; in seven tests a larger cell changed it by up to 0.34 eV, and may change it by more where the two atoms aren't neighbours or leave their sites."}, "notes": ["DFT relaxed at least one pair, and any others may have been relaxed only by a learned potential (PET-OMat).", "Only the neutral defect was calculated, though in a crystal with a gap a charged one may cost less.", "The remaining notes are on the crystal's structure and ground state.", "The gap in r²SCAN is typically 20 to 30% too narrow, by our tests."], "structure": {"cell": {"a": 3.935, "c": 6.126}, "sites": [["La", "2d", "1/3", "2/3", 0.2461], ["O", "1a", 0, 0, 0], ["O", "2d", "1/3", "2/3", 0.6461]], "relaxed_in": "r²SCAN", "starting_structure": "a calculated one from the Materials Project"}, "values": {"energy_to_exchange_two_nearby_atoms_eV": null}, "ground_state": {"method": "r²SCAN", "program": "dft", "energy_above_hull_meV_per_atom": 0, "magnetic_order": "none"}, "notes_on_the_results": {"notes": ["Its energy isn't settled. No pair that was calculated stays exchanged: on relaxing, an atom goes back to its own site, or to another site of its element, or a like atom takes the site that it left."]}, "run_times": {"this_property": ["The learned potential PET-OMat, relaxations of a supercell with an antisite pair, 2 runs (60 atoms, 3 defect positions): 34 to 95 s each on 16 vCPUs.", "r²SCAN relaxation in a fixed cell, 5 runs (60 atoms, 9 k-points): from 2.5 min (3 steps) to 21 min (59 steps) on 16 vCPUs, summing to 61 min.", "r²SCAN single point, 10 runs (60 atoms, 9 k-points, spin-polarised): 50 s to 3.2 min each on 16 vCPUs, summing to 16 min.", "r²SCAN single point, 2 runs (5 atoms): 1 s (108 k-points) and 2 s (324 k-points) on 4 vCPUs (AMD EPYC).", "r²SCAN relaxation in a fixed cell, unconverged (60 atoms, 9 k-points, 60 steps): 27 min on 16 vCPUs (AMD EPYC).", "Together these used 28 vCPU-hours.", "Its runs, timed or not, include those on the perfect crystal."]}}